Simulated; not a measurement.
{"material": "amorphous Al₀.₇Ca₀.₃O₁.₃₅ on 3C-SiC", "family": "amorphous insulators on silicon, germanium and other cubic channels", "design": {"channel": "3C-SiC", "host": "Al", "guest": "Ca", "share": 0.3, "nitrogen": 0}, "what": "one cell of amorphous Al₀.₇Ca₀.₃O₁.₃₅", "formula": "Al36Ca15O69", "method": "Quenched from the melt with the learned potential PET-MAD, which also gave the vibrations, and relaxed with its cell in r²SCAN (our DFT code). The gap with vibrations is from one snapshot, so its difference from the gap at rest is noisy. A gap is at Γ. It passes over one filled level for every 20 anions, and up to as many empty ones that are spread over fewer than ten atoms. Our DFT code is version 0.2.0, and VASP is version 6.6.1, in our patched build r10. PET-MAD gives forces in two ways, as the gradient of its energy and by a quicker direct prediction, which needn't agree with it. This cell was quenched with the gradient, and the glasses in the method's own check against measurements with the direct forces. The optical permittivity is from r²SCAN in VASP.", "check_against_measurements": {"summary": "This method failed its check, against internal photoemission from one group on 12 channels and photoemission from seven groups on silicon. Between channels, a change in the insulator's conduction edge over the channel's valence edge was 0.68 eV off (root mean square), where 0.5 was allowed and predicting no change gives 0.70. A change of insulator was 0.69 eV off for electrons, against 0.64, and 0.87 for holes, against 0.92. Without silica, both were about twice as far off as predicting no change. Against internal photoemission, the conduction edges of insulators other than silica lay 0.5 eV too low on silicon, on average, and 0.5 eV too high on germanium. Barriers for holes were 0.7 eV too high on average, and Al₂O₃'s and HfO₂'s on silicon 0.9 to 2.3 eV too high. Nine of the alloy channels weren't compared, SiGe among them. The channel's gap, which the barrier for electrons subtracts, is unchecked, as are the density, the permittivity and the bonds.", "properties": {}}, "caveats": ["By our own rule, a cell is partly crystallised if its cations' strongest Bragg peak is over half a perfect crystal's. Glassy ones have 0.15 to 0.4 of it, and some lie between.", "The hybrid's gaps of these glasses can miss those of real films by about 2 eV either way. Silica's is 9.9 eV against a measured 8.9 (Afanas'ev and Stesmans, 2000)."], "quench_ps": 14.1, "partly_crystallised": false, "density_g_cm3": 2.919, "optical_permittivity_zz": 2.772, "gap_ev": {"r2scan": 4.174, "hse06": 5.202, "dielectric_dependent_pbe0": 7.01, "dielectric_dependent_pbe0_with_vibrations": 6.787}, "cations": {"Al": {"anions_around": 4.194, "median_bond_angstrom": 1.773}, "Ca": {"anions_around": 6.267, "median_bond_angstrom": 2.422}}, "largest_force_left_ev_angstrom": 0.042, "structure_from_learned_potential": {"lattice_angstrom": [[11.552, 0.0, 0.0], [0.0, 11.552, 0.0], [0.0, 0.0, 11.552]], "sites_fractional": [["O", 0.1254, 0.6759, 0.4641], ["O", 0.1719, 0.1194, 0.6278], ["Ca", 0.4557, 0.516, 0.3036], ["O", 0.9409, 0.5548, 0.6173], ["O", 0.1499, 0.3576, 0.6951], ["Al", 0.7518, 0.9265, 0.3725], ["Al", 0.717, 0.6194, 0.1497], ["O", 0.213, 0.1168, 0.0124], ["O", 0.3289, 0.0857, 0.247], ["Ca", 0.0354, 0.8317, 0.5529], ["O", 0.2563, 0.8578, 0.0208], ["O", 0.3651, 0.6476, 0.0765], ["Al", 0.7004, 0.8611, 0.5857], ["O", 0.1016, 0.3077, 0.9407], ["Al", 0.8594, 0.261, 0.8223], ["O", 0.2075, 0.5036, 0.2938], ["Al", 0.8808, 0.8294, 0.7735], ["O", 0.8675, 0.3307, 0.9635], ["O", 0.5544, 0.3216, 0.871], ["Al", 0.2474, 0.9896, 0.6695], ["Al", 0.7853, 0.3365, 0.0917], ["Ca", 0.8453, 0.272, 0.3954], ["Al", 0.49, 0.5884, 0.021], ["Al", 0.5203, 0.331, 0.0211], ["Al", 0.9715, 0.7328, 0.1333], ["O", 0.2078, 0.9419, 0.8103], ["O", 0.9829, 0.1886, 0.7733], ["O", 0.8221, 0.3785, 0.7413], ["Al", 0.15, 0.3632, 0.3256], ["O", 0.8861, 0.8401, 0.402], ["Ca", 0.0598, 0.0524, 0.885], ["O", 0.8411, 0.8742, 0.637], ["O", 0.4324, 0.8229, 0.8338], ["Al", 0.5238, 0.9565, 0.7843], ["O", 0.4973, 0.459, 0.0932], ["Al", 0.9264, 0.6143, 0.7594], ["Ca", 0.6329, 0.8866, 0.0969], ["O", 0.9996, 0.8779, 0.1711], ["O", 0.2215, 0.8825, 0.5679], ["O", 0.8167, 0.2248, 0.1941], ["Al", 0.0663, 0.2343, 0.6507], ["Al", 0.6193, 0.2163, 0.7638], ["Al", 0.5337, 0.4388, 0.762], ["Al", 0.994, 0.421, 0.9533], ["O", 0.1071, 0.9752, 0.358], ["Ca", 0.1483, 0.7283, 0.8752], ["O", 0.0139, 0.1236, 0.1022], ["O", 0.6465, 0.614, 0.2854], ["O", 0.5993, 0.3266, 0.6618], ["O", 0.7728, 0.4399, 0.5016], ["Al", 0.9506, 0.4833, 0.2142], ["O", 0.8939, 0.9484, 0.865], ["Al", 0.3459, 0.2277, 0.1968], ["Al", 0.1204, 0.2274, 0.0709], ["Ca", 0.2034, 0.5335, 0.0871], ["O", 0.6441, 0.2797, 0.0899], ["O", 0.3069, 0.2368, 0.8215], ["O", 0.6895, 0.7417, 0.4902], ["O", 0.8025, 0.4757, 0.1584], ["O", 0.6544, 0.2374, 0.3549], ["Al", 0.5186, 0.281, 0.4072], ["Al", 0.3421, 0.5466, 0.8031], ["O", 0.3882, 0.4392, 0.7085], ["Al", 0.1358, 0.6363, 0.3211], ["O", 0.5842, 0.8488, 0.6785], ["O", 0.2159, 0.7394, 0.2412], ["O", 0.4006, 0.9863, 0.6586], ["O", 0.2676, 0.6516, 0.7285], ["O", 0.9946, 0.3864, 0.322], ["O", 0.4173, 0.8684, 0.1993], ["Al", 0.319, 0.776, 0.1338], ["O", 0.4225, 0.0329, 0.903], ["O", 0.8528, 0.0266, 0.2952], ["O", 0.9893, 0.6252, 0.262], ["Al", 0.6559, 0.186, 0.2136], ["Al", 0.4559, 0.9952, 0.2741], ["O", 0.6702, 0.9836, 0.4938], ["O", 0.451, 0.6983, 0.4122], ["Al", 0.8766, 0.0873, 0.1529], ["O", 0.4367, 0.9693, 0.4245], ["O", 0.4038, 0.2384, 0.0528], ["O", 0.1981, 0.2847, 0.1913], ["O", 0.4333, 0.3094, 0.2842], ["Ca", 0.8393, 0.6362, 0.4376], ["Al", 0.9742, 0.9251, 0.3116], ["Al", 0.2082, 0.3493, 0.8364], ["O", 0.5275, 0.4235, 0.46], ["Ca", 0.6192, 0.7088, 0.8217], ["Al", 0.3303, 0.911, 0.9006], ["Al", 0.5931, 0.7327, 0.3705], ["Al", 0.6327, 0.4463, 0.5659], ["O", 0.5757, 0.0864, 0.7017], ["O", 0.6474, 0.8544, 0.2904], ["O", 0.2067, 0.2908, 0.4433], ["Ca", 0.1456, 0.5453, 0.6093], ["Al", 0.7634, 0.0185, 0.9066], ["O", 0.823, 0.7204, 0.1254], ["O", 0.7452, 0.1611, 0.8402], ["Al", 0.5111, 0.0415, 0.5497], ["O", 0.9593, 0.2922, 0.5579], ["O", 0.6086, 0.5467, 0.6797], ["O", 0.0293, 0.4384, 0.0971], ["Ca", 0.2432, 0.0981, 0.4312], ["O", 0.457, 0.18, 0.5026], ["Al", 0.8798, 0.4128, 0.6091], ["Ca", 0.301, 0.8206, 0.3986], ["O", 0.0116, 0.7492, 0.7412], ["O", 0.777, 0.0326, 0.0571], ["O", 0.6423, 0.9306, 0.8891], ["Ca", 0.1711, 0.9814, 0.1599], ["O", 0.4815, 0.5599, 0.87], ["O", 0.0044, 0.5259, 0.8506], ["Al", 0.3426, 0.1544, 0.9398], ["Ca", 0.3319, 0.2803, 0.618], ["Ca", 0.4007, 0.7744, 0.638], ["O", 0.6168, 0.6669, 0.0408], ["O", 0.8098, 0.6979, 0.8088], ["O", 0.2502, 0.4805, 0.9027], ["O", 0.0742, 0.6766, 0.0409], ["O", 0.5716, 0.0637, 0.2034]]}, "structure_after_r2scan": {"lattice_angstrom": [[11.338, 0.205, 0.219], [0.205, 11.436, 0.021], [0.219, 0.021, 11.749]], "sites_fractional": [["O", 0.0999, 0.6766, 0.4602], ["O", 0.1761, 0.12, 0.6285], ["Ca", 0.4471, 0.5233, 0.3127], ["O", 0.9397, 0.5459, 0.6181], ["O", 0.1468, 0.3603, 0.6949], ["Al", 0.7438, 0.9352, 0.368], ["Al", 0.7158, 0.6204, 0.1479], ["O", 0.2116, 0.1247, 0.0181], ["O", 0.3354, 0.0806, 0.2521], ["Ca", 0.036, 0.851, 0.5431], ["O", 0.2496, 0.8682, 0.026], ["O", 0.3609, 0.66, 0.0602], ["Al", 0.7046, 0.8524, 0.5801], ["O", 0.1025, 0.307, 0.9374], ["Al", 0.8555, 0.2701, 0.8268], ["O", 0.2147, 0.5063, 0.2962], ["Al", 0.8847, 0.823, 0.7646], ["O", 0.8635, 0.3392, 0.9651], ["O", 0.5547, 0.3204, 0.8659], ["Al", 0.2482, 0.9851, 0.6714], ["Al", 0.7804, 0.3464, 0.0936], ["Ca", 0.8511, 0.2643, 0.396], ["Al", 0.4845, 0.581, 0.0159], ["Al", 0.5121, 0.3299, 0.0127], ["Al", 0.9669, 0.7334, 0.138], ["O", 0.2046, 0.941, 0.8114], ["O", 0.9833, 0.1916, 0.7812], ["O", 0.8178, 0.3872, 0.7437], ["Al", 0.1598, 0.3643, 0.3277], ["O", 0.8793, 0.8468, 0.3974], ["Ca", 0.0592, 0.057, 0.8991], ["O", 0.8463, 0.8621, 0.6284], ["O", 0.4361, 0.8161, 0.8348], ["Al", 0.5262, 0.9528, 0.7855], ["O", 0.4465, 0.4513, 0.0817], ["Al", 0.9213, 0.6032, 0.7583], ["Ca", 0.659, 0.8949, 0.0954], ["O", 0.0048, 0.8762, 0.1729], ["O", 0.2245, 0.8809, 0.568], ["O", 0.8048, 0.2369, 0.1953], ["Al", 0.0655, 0.234, 0.6577], ["Al", 0.6189, 0.2132, 0.7586], ["Al", 0.5339, 0.4371, 0.7577], ["Al", 0.9954, 0.4236, 0.9598], ["O", 0.1, 0.9775, 0.3648], ["Ca", 0.1356, 0.7148, 0.8802], ["O", 0.0144, 0.1379, 0.1188], ["O", 0.6259, 0.6183, 0.2728], ["O", 0.6014, 0.3243, 0.6559], ["O", 0.7732, 0.4375, 0.4994], ["Al", 0.9556, 0.4787, 0.2169], ["O", 0.902, 0.9442, 0.8501], ["Al", 0.359, 0.2178, 0.1942], ["Al", 0.1176, 0.2455, 0.0786], ["Ca", 0.224, 0.5203, 0.0893], ["O", 0.6354, 0.3036, 0.0937], ["O", 0.3111, 0.2389, 0.8225], ["O", 0.6903, 0.7355, 0.4831], ["O", 0.8093, 0.4836, 0.1585], ["O", 0.6614, 0.2302, 0.3692], ["Al", 0.5202, 0.2753, 0.4159], ["Al", 0.341, 0.5504, 0.8026], ["O", 0.3855, 0.4392, 0.7095], ["Al", 0.1318, 0.639, 0.3198], ["O", 0.593, 0.8429, 0.6817], ["O", 0.2171, 0.7402, 0.2451], ["O", 0.4038, 0.9785, 0.6586], ["O", 0.2692, 0.6591, 0.7297], ["O", 0.0014, 0.3856, 0.3262], ["O", 0.4162, 0.864, 0.2036], ["Al", 0.3158, 0.7823, 0.133], ["O", 0.4189, 0.0264, 0.8968], ["O", 0.8456, 0.0314, 0.2883], ["O", 0.9846, 0.6234, 0.2624], ["Al", 0.6282, 0.2113, 0.2241], ["Al", 0.4722, 0.9848, 0.2766], ["O", 0.6675, 0.981, 0.4973], ["O", 0.4478, 0.6972, 0.4244], ["Al", 0.8694, 0.101, 0.152], ["O", 0.4394, 0.9675, 0.4258], ["O", 0.4142, 0.2211, 0.0497], ["O", 0.2132, 0.2897, 0.1924], ["O", 0.4695, 0.284, 0.2717], ["Ca", 0.8669, 0.6427, 0.4529], ["Al", 0.9712, 0.9296, 0.3083], ["Al", 0.2068, 0.3536, 0.8325], ["O", 0.5177, 0.4215, 0.4601], ["Ca", 0.6162, 0.7017, 0.8217], ["Al", 0.3264, 0.9053, 0.8998], ["Al", 0.59, 0.733, 0.371], ["Al", 0.6274, 0.447, 0.559], ["O", 0.5763, 0.0831, 0.7017], ["O", 0.6326, 0.8652, 0.2952], ["O", 0.2258, 0.2935, 0.4382], ["Ca", 0.1428, 0.5643, 0.6164], ["Al", 0.77, 0.0201, 0.8976], ["O", 0.8123, 0.7345, 0.1292], ["O", 0.7459, 0.1638, 0.8356], ["Al", 0.5122, 0.036, 0.5516], ["O", 0.9586, 0.2824, 0.561], ["O", 0.6004, 0.5483, 0.6709], ["O", 0.0374, 0.4156, 0.1032], ["Ca", 0.2501, 0.0973, 0.4349], ["O", 0.4541, 0.1758, 0.5069], ["Al", 0.8752, 0.4076, 0.6077], ["Ca", 0.3014, 0.8264, 0.3951], ["O", 0.0155, 0.7327, 0.7316], ["O", 0.7959, 0.0384, 0.0433], ["O", 0.6474, 0.9329, 0.8904], ["Ca", 0.1731, 0.9963, 0.165], ["O", 0.4811, 0.5541, 0.8671], ["O", 0.0011, 0.5268, 0.8564], ["Al", 0.3416, 0.1523, 0.9385], ["Ca", 0.3305, 0.2823, 0.6198], ["Ca", 0.4107, 0.7677, 0.6335], ["O", 0.6234, 0.6349, 0.0316], ["O", 0.8076, 0.6977, 0.8072], ["O", 0.2416, 0.4869, 0.8987], ["O", 0.0689, 0.6604, 0.0491], ["O", 0.5812, 0.0687, 0.2028]]}, "run_times": ["r²SCAN and HSE06 on the channel's crystal in our DFT code (8 atoms): 9 s on 16 vCPUs (AMD EPYC).", "melt and quench of the insulator on the channel with PET-MAD, 10 runs (244 atoms): 1,217 to 2,114 s each on 16 vCPUs (AMD EPYC).", "r²SCAN relaxation of the stack in our DFT code, 10 runs (244 atoms): 68 to 233 s each on 16 vCPUs (AMD EPYC, Intel Xeon).", "melt, quench and vibrations of the glass with PET-MAD, on its energy's gradient, 6 runs (120 atoms): 6,533 to 6,883 s each on 4 vCPUs (AMD EPYC).", "r²SCAN relaxation of the glass in our DFT code, 6 runs (120 atoms): 130 to 275 s each on 16 vCPUs (AMD EPYC, Intel Xeon).", "levels of the glass in our DFT code, once with HSE06 and twice with dielectric-dependent PBE0, 6 runs (120 atoms): 269 to 427 s each on 16 vCPUs (AMD EPYC, Intel Xeon)."]}